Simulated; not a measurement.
{"formula": "Sr5InSe6", "space_group": "C2/m", "property": "magnetic ground state among collinear orders", "method": {"name": "r²SCAN+rVV10", "program": "dft", "known_error": "On insulators without a U in our tests, it told rightly whether a magnet has a net moment or is an antiferromagnet in 124 of 135, missed measured ordered moments by 0.4 μB on average, and gave an order to 9 of 22 that really have none. Its competing phases and elements may have used any of our builds. Put on one zero, their energies agreed within 0.13 meV per atom in nine of ten, but about one magnetic run in fifty ended in another state."}, "notes": ["The moments are spins alone, and a site's is that within a sphere whose radius is about 0.4 of its atom's shortest bond.", "A label such as Se1 counts that element's sites, in the structure's order."], "caution": "Some of these results are doubtful; see the notes after them.", "values": {"magnetic_order": "antiferromagnetic", "kind_of_order_is_decided_in_this_method": true, "net_moment_μB_per_formula_unit": 0.0, "site_moments_μB": {"In": [0.29, -0.29], "Se1": [0.05, -0.05], "Se2": [0.05, -0.05]}, "list_of_orders": [{"order": "the ground state's order (spins opposed in 1/3 of the In–In pairs at 7.59 Å)", "energy_meV_per_magnetic_atom": -11.4}, {"order": "spins opposed in all of the In–In pairs at 7.59 Å", "energy_meV_per_magnetic_atom": -10.0}, {"order": "spins opposed in 2/3 of the In–In pairs at 7.59 Å", "energy_meV_per_magnetic_atom": -0.6}, {"order": "parallel spins", "energy_meV_per_magnetic_atom": 0}]}, "structure": {"cell": {"a": 7.589, "b": 13.143, "c": 7.588, "beta": 109.47}, "sites": [["Sr", "2a", 0, 0, 0], ["Sr", "4g", 0, 0.334, 0], ["Sr", "4h", 0, 0.1669, 0.5], ["In", "2d", 0, 0.5, 0.5], ["Se", "4i", 0.2544, 0, 0.7458], ["Se", "8j", 0.246, 0.3363, 0.7468]], "relaxed_in": "r²SCAN+rVV10", "starting_structure": "a calculated one from the Alexandria database"}, "ground_state": {"method": "r²SCAN+rVV10", "program": "dft", "energy_above_hull_meV_per_atom": 77}, "notes_on_the_results": {"notes": ["By their coarse meshes of k-points, the list's energies can be several meV off.", "Spins are opposed in 1/4 of the In–In pairs at 7.59 Å and in all at 8.76 Å. The spins form alternating (001) layers, 7.2 Å apart. With its spins parallel, the net moment is 0.98 μB per formula unit, which counts the spin outside the spheres too.", "This is the lowest state found from seven collinear starts. The list's distances and energies, per In, are from rougher runs with fewer k-points, on the structure relaxed from parallel spins. With the full k-points, and relaxed only where that promised a gain, this state lies 12.7 meV per In below parallel spins. Relaxing this order promised next to no gain, so its structure is the one to which the parallel start relaxed. The list leaves out the state without moments, which lies at +41. In the list, the states at −0.6 and 0 are metals.", "In r²SCAN+rVV10, a gap as narrow as this crystal's is often half the real one, or less."]}}